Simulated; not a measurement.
{"formula": "ZnRuTaO6", "space_group": "P4_2nm", "property": "piezoelectric response", "method": {"name": "r²SCAN, from the Berry phases and stresses of strained cells, the Born charges and the vibrations at Γ, at 0 K, with those charges from Berry phases, and with the electronic permittivity in HSE06, in its magnetic order", "program": "dft", "known_error": "In our tests of r²SCAN on three crystals like wurtzite, d₃₃ was 2 to 20% from the measured one, and a soft crystal's coefficients, or those whose electrons' and atoms' parts largely cancel, can be much further off; none of those tests was on a magnet."}, "notes": ["Perturbation theory here doesn't take r²SCAN with spin, so the electronic permittivity, on which k² and g rest in part, is HSE06's. In our tests HSE06's electronic permittivity was 5% below the measured one in MnO, and 7 to 25% below PBEsol+U's in four oxides.", "The coefficients are the independent ones of one domain, in Voigt's notation, with x along a and y in the plane of a and b. e is for a held strain, and d for a free crystal. Both change sign in the inverted crystal.", "The values leave out spin–orbit coupling.", "The remaining notes are on the crystal's structure and ground state.", "The magnetic orders were compared without spin–orbit coupling, which is strong on Ru, and can change which is lowest.", "r²SCAN can choose the wrong magnetic order, or give one to a crystal that really has none."], "caution": "The crystal's structure or ground state is in some doubt; see the notes after the results.", "structure": {"cell": {"a": 4.683, "c": 9.098}, "sites": [["Zn", "2a", 0, 0, 0], ["Ru", "2a", 0, 0, 0.3326], ["Ta", "2a", 0, 0, 0.6694], ["O", "4c", 0.189, 0.189, 0.4976], ["O", "4c", 0.2, 0.2, 0.1774], ["O", "4c", 0.2069, 0.2069, 0.8237]], "relaxed_in": "r²SCAN", "starting_structure": "a calculated one from the Alexandria database"}, "values": {"largest_longitudinal_e_C_per_m2": 0.61, "largest_longitudinal_d_pC_per_N": 3.4, "largest_shear_d_pC_per_N": 6.2, "size_of_hydrostatic_d_pC_per_N": 2.5, "largest_longitudinal_g_mV_m_per_N": 11.2, "largest_thickness_coupling_k2_percent": 0.4, "largest_shear_thickness_coupling_k2_percent": 1.4, "largest_clamped_film_e31f_C_per_m2": 0.93, "largest_harvesting_figure_GPa": 2.9, "e_C_per_m2": {"e15": 0.5, "e31": 0.76, "e33": -0.42}, "d_pC_per_N": {"d15": 5.8, "d31": 2.9, "d33": -3.4}, "elastic_constants_GPa": {"C11": 252, "C12": 183, "C13": 155, "C33": 395, "C44": 85.7, "C66": 177}}, "ground_state": {"method": "r²SCAN", "program": "dft", "energy_above_hull_meV_per_atom": 33, "magnetic_order": "antiferromagnetic"}, "notes_on_the_results": {"notes": ["The longitudinal e is largest in size along any direction 59° from c, at +0.61 C/m². Of that, −0.10 comes from the electrons with the atoms held, and +0.71 from the atoms' shifts, to which the vibration at 185 cm⁻¹ (46% O, 37% Ta and 17% Ru, by kinetic energy) gives +0.40.", "A plate's most nearly longitudinal thickness vibration has a coupling k² of up to 0.4%, with the plate's normal along (x, y, z) = (0.89, 0.00, 0.45). Along it, the static permittivity with the cell held is 34.5, and the stiffness against stretching is 283 GPa. A shear thickness vibration's k² is up to 1.4%, with the normal along (x, y, z) = (0.54, 0.00, 0.84). Its motion is along (x, y, z) = (0.90, 0.00, −0.44), with an e of 0.58 C/m² in size and a stiffness at zero field of 80.6 GPa. The static permittivity along that normal is 33.7.", "In a film that its substrate holds in the plane, the transverse coefficient e₃₁,f, which is the charge on its faces for a stretch in the plane, is up to 0.93 C/m² in size, with the film's normal along (x, y, z) = (0.16, 0.16, 0.98). With that normal, e₃₁,f is +0.93 C/m² for a stretch along (x, y, z) = (0.71, −0.71, 0.00), against +0.69 for one across that. Of the +0.93, −0.06 comes from the electrons with the atoms held, and +0.99 from the atoms' shifts, to which the vibration at 237 cm⁻¹ (32% O, 23% Zn, 23% Ru and 22% Ta, by kinetic energy) gives +1.24. The harvesting figure e₃₁,f²/ε is up to 2.9 GPa, with the normal along (x, y, z) = (0.14, 0.14, 0.98), where the film's relative permittivity is 33.5.", "In size, the largest longitudinal d is 3.4 pC/N, along c. The largest voltage coefficient g of a plate with electrodes on its faces, which is d over the free crystal's permittivity, both along its normal, is 11.2 mV m/N, along c. The largest shear coefficient of any cut is 6.2 pC/N in size, with the field along any direction 30° from c, and the shear in a plane that contains the field. The hydrostatic coefficient, which is the polarisation that an equal pressure on all sides gives, is 2.5 pC/N in size. For a field along the polar axis, in whichever sense gives the larger result, the least of the three principal strain coefficients is −2.9 pC/N.", "For comparison, the crystal was relaxed again and calculated wholly in PBEsol, with a U of 3.5 eV on Ru. Its volume there is 0.4% smaller. Its gap on the k-mesh is then 0.96 eV. That gives a largest longitudinal e of 0.60 C/m² and d of 3.3 pC/N. That relaxation, and any run in PBEsol with phonons or Berry phases, count in this record's times, but not in its values.", "The remaining notes are on the crystal's structure and ground state.", "Without a U, the gap in r²SCAN of a compound with moments on an open d shell can be several times too narrow."]}, "run_times": {"this_property": ["r²SCAN finite-difference Γ-point phonons with their ground state (36 atoms, 75 k-points, spin-polarised): 34 min on 16 vCPUs (Intel Xeon).", "r²SCAN single point with Berry-phase polarisation, 27 runs (36 atoms, spin-polarised): from 98 s to 5.9 min (both of those: 6×6×6 k-mesh) on 16 vCPUs, summing to 88 min.", "HSE06 single point (36 atoms, 32 k-points, spin-polarised): 4.5 min on 16 vCPUs (Intel Xeon).", "HSE06 DFPT permittivity and Born charges with their ground state (36 atoms, 32 k-points, further k-points of its own for the field's response, spin-polarised): 16 min on 32 vCPUs (Intel Xeon).", "PBEsol+U single point (36 atoms, 32 k-points, spin-polarised): 67 s on 4 vCPUs (Intel Xeon).", "PBEsol+U single point, 2 runs (36 atoms, spin-polarised): 28 s (100 k-points) and 34 s (128 k-points) on 16 vCPUs (Intel Xeon).", "PBEsol+U relaxation (36 atoms, 75 k-points, spin-polarised, 5 steps): 27 s on 16 vCPUs (Intel Xeon).", "PBEsol+U single point with band energies, 2 runs (36 atoms, 100 k-points, spin-polarised): 32 s (bands at 17 k-points) and 47 s (bands at 35 k-points) on 16 vCPUs (Intel Xeon).", "PBEsol+U DFPT Γ-point phonons, permittivity and Born charges with their ground state (36 atoms, 75 k-points, further k-points of its own for the field's response, spin-polarised): 8.6 min on 16 vCPUs (Intel Xeon).", "PBEsol+U single point with Berry-phase polarisation, 5 runs (36 atoms, 5×5×5 k-mesh, spin-polarised): 23 to 49 s each on 16 vCPUs (Intel Xeon), summing to 2.6 min.", "Together these used 46 vCPU-hours."]}}